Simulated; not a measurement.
{"formula": "Mn2Co2GeSi", "space_group": "Pmc2_1", "property": "electric field gradients and quadrupole couplings", "method": {"name": "r²SCAN", "program": "dft", "known_error": "In our tests on 74 crystals, none a known magnet or with a U, 83 quadrupole couplings lay typically 10% from the measured ones, but small ones can be far off, and in four salts with nearly degenerate d orbitals Fe's Mössbauer splittings were mostly 1.6 to 3 times too large."}, "notes": ["The gradients are for atoms at rest. Vzz is the tensor's principal value of largest size. A coupling is the size of eQVzz/h, for the isotope's tabulated quadrupole moment Q (Stone, IAEA, INDC(NDS)-0833, 2021). A site's number counts its element's sites in the structure's order.", "The gradients are those of the magnetic state, whose order, uneven filling of the orbitals or slight distortion can give a site a gradient or an asymmetry that the structure's symmetry forbids. Where it makes a site's atoms differ, the largest is given. An NQR line leaves out the hyperfine field of that order, which would split it.", "The remaining notes are on the crystal's structure and ground state.", "r²SCAN puts the magnetic metals Cr, Fe and Co too low in energy beside many of their compounds, so one that has been made can seem unstable, most of all where that element is among its competing phases.", "r²SCAN can give a metal moments that are too large, or that the real one lacks, and can choose the wrong order.", "r²SCAN's large moments on Mn made several metals' volumes over 5% too large in our tests."], "caution": "Some of these results are doubtful; see the notes after them.", "structure": {"cell": {"a": 3.76, "b": 6.835, "c": 5.83}, "sites": [["Mn", "2a", 0, 0.0569, 0], ["Mn", "2b", 0.5, 0.4347, 0.0339], ["Co", "2a", 0, 0.3004, 0.3429], ["Co", "2b", 0.5, 0.1853, 0.6662], ["Ge", "2a", 0, 0.3684, 0.7394], ["Si", "2b", 0.5, 0.126, 0.2867]], "relaxed_in": "r²SCAN", "starting_structure": "a calculated one from the Materials Project"}, "values": {"sites": {"Mn1": {"Vzz_1e21_V_per_m2": -2.59, "asymmetry": 0.09, "isotope": "55Mn", "quadrupole_coupling_size_MHz": 20.7, "highest_NQR_line_MHz": 6.2}, "Mn2": {"Vzz_1e21_V_per_m2": -1.36, "asymmetry": 0.72, "isotope": "55Mn", "quadrupole_coupling_size_MHz": 10.9, "highest_NQR_line_MHz": 3.01}, "Co1": {"Vzz_1e21_V_per_m2": -2.45, "asymmetry": 0.36, "Vzz_axis": "towards a neighbouring Ge", "isotope": "59Co", "quadrupole_coupling_size_MHz": 24.9, "highest_NQR_line_MHz": 5.26}, "Co2": {"Vzz_1e21_V_per_m2": -2.66, "asymmetry": 0.07, "Vzz_axis": "along b", "isotope": "59Co", "quadrupole_coupling_size_MHz": 27.0, "highest_NQR_line_MHz": 5.79}, "Ge": {"Vzz_1e21_V_per_m2": 6.48, "asymmetry": 0.37, "isotope": "73Ge", "quadrupole_coupling_size_MHz": 30.7, "highest_NQR_line_MHz": 5.06}, "Si": {"Vzz_1e21_V_per_m2": 2.45, "asymmetry": 0.03}}}, "ground_state": {"method": "r²SCAN", "program": "dft", "energy_above_hull_meV_per_atom": 37, "magnetic_order": "ferromagnetic"}, "notes_on_the_results": {"notes": ["By Löwdin's projections, Co1's d orbitals hold 8.02 electrons, and dxy + dx²−y² − (dxz + dyz)/2 − dz² is −0.05, with z along the axis of Vzz; Co2's d orbitals hold 8.04 electrons, and dxy + dx²−y² − (dxz + dyz)/2 − dz² is −0.05, with z along the axis of Vzz. These counts move charge from anions to cations, so they compare only between sites with like neighbours, and to about 0.03 electron. A positive imbalance makes Vzz more positive, but uneven p orbitals, which aren't counted, often outweigh it.", "At Mn1, Mn2, Ge and Si, a coarser mesh of k-points may change the gradient by up to a quarter, or by 0.04 × 10²¹ V/m² where it is small."]}, "run_times": {"this_property": ["r²SCAN single point with electric field gradients, 2 runs (12 atoms, spin-polarised): 72 s (540 k-points) and 2.2 min (1,232 k-points) on 16 vCPUs (AMD EPYC).", "r²SCAN single point (12 atoms, 588 k-points, spin-polarised): 99 s on 16 vCPUs (AMD EPYC).", "Together these used 81 vCPU-minutes."]}}